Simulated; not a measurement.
{"formula": "Sr2BiTaO6", "space_group": "C2/m", "property": "large polarons", "method": {"name": "r²SCAN, by Fröhlich's model and Feynman's solution of it, from the band masses, the Born charges and the vibrations at Γ", "program": "dft", "known_error": "In our tests on six simple semiconductors and halides, the electrons' coupling lay within 20% of the value that follows from measurements in five (listed by Devreese, arXiv:cond-mat/0004497) and was half of it in CuCl (whose measured phonon we took from memory), and holes, edges of d or f bands and compounds of Pb, Bi or Po weren't tested."}, "notes": ["Spin–orbit coupling is left out. Where an edge is made of the levels of Bi or Ta, other than s levels, it can change that carrier's mass severalfold, and the other values change with the mass.", "Masses are in electron masses, at the polar phonons' energy from each band edge, and α is the Fröhlich coupling. The model leaves out short-range forces, which can trap a carrier whatever its α.", "Here k is in the reciprocal vectors of the cell that is given.", "The remaining notes are on the crystal's structure and ground state.", "With spin–orbit coupling a gap in r²SCAN is usually too narrow, so it needn't be nearer the real one than the gap without."], "caution": "Some of these results are doubtful; see the notes after them.", "values": {"electron_frohlich_coupling": 2.22, "electron_polaron_binding_meV": 143, "electron_polaron_mass_m_e": 0.83, "hole_frohlich_coupling": 2.24, "hole_polaron_binding_meV": 144, "hole_polaron_mass_m_e": 0.83, "mean_longitudinal_polar_phonon_meV": 63}, "structure": {"cell": {"a": 10.141, "b": 5.917, "c": 5.974, "beta": 124.45}, "sites": [["Sr", "4i", 0.2465, 0, 0.7284], ["Bi", "2a", 0, 0, 0], ["Ta", "2d", 0, 0.5, 0.5], ["O", "4i", 0.2747, 0, 0.1713], ["O", "8j", 0.0597, 0.2647, 0.3338]], "relaxed_in": "r²SCAN", "starting_structure": "a calculated one, made by putting other elements into a structure from the Materials Project or the Crystallography Open Database and relaxing it with the learned potential PET-OMat"}, "ground_state": {"method": "r²SCAN", "program": "dft", "energy_above_hull_meV_per_atom": 46, "magnetic_order": "none"}, "notes_on_the_results": {"notes": ["ε∞ is 4.99 and ε₀ is too large to be sure of, and 1/ε∞ − 1/ε₀, as a mean over directions, is 0.196. The longitudinal polar modes that screen most lie between 28 and 82 meV.", "Electrons, at the zone-boundary point k = (1, 0, −0.5): the conductivity mass is 0.52, and α uses ⟨√m⟩² = 0.54. Summed over the polar modes, α is 2.22, and with a mean phonon of 63 meV the length √(ħ/2mω) is 10.6 Å. The polaron is bound by 143 meV, and its mass is 0.83. Another valley at a point near k = (0, 0, 0.5), 0.11 eV further from the gap, is left out.", "Holes, at the zone-boundary point k = (0.5, 0.5, 0): the conductivity mass is 0.51, and α uses ⟨√m⟩² = 0.55. Summed over the polar modes, α is 2.24, and with a mean phonon of 63 meV the length √(ħ/2mω) is 10.5 Å. The polaron is bound by 144 meV, and its mass is 0.83. With the band's anisotropy, the coupling is taken to add to the polaron's mass as α = 2.47 would in a round band. By direction and band, the masses run from about 0.32 to 1.2 or more, so one mass stands for them only roughly. Another valley at the zone-boundary point k = (0, 0, 0.5), 0.09 eV further from the gap, is left out.", "The lowest vibration at Γ, at 23 cm⁻¹, is too near zero to tell whether the crystal would distort.", "The remaining notes are on the crystal's structure and ground state.", "Without spin–orbit coupling, a wide gap in r²SCAN of an oxide of Bi is typically within about 10% of the measured edge of absorption."]}, "run_times": {"this_property": ["r²SCAN DFPT Γ-point phonons, permittivity and Born charges with their ground state (10 atoms, 5×5×5 k-mesh, further k-points of its own for the field's response): 47 s on 16 vCPUs (Intel Xeon).", "r²SCAN single point with band energies, 7 runs (10 atoms, 4×4×4 k-mesh): from 7 s (bands at 1 k-point) to 16 s (bands at 105 k-points) on 4 vCPUs (Intel Xeon), summing to 71 s.", "r²SCAN single point with band energies (10 atoms, 4×4×4 k-mesh, bands at 189 k-points): 7 s on 16 vCPUs (Intel Xeon).", "Together these used 19 vCPU-minutes."]}}